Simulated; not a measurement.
{"formula": "ScTiAs2", "space_group": "R-3m", "property": "plasma frequency and Fermi velocity", "method": {"name": "r²SCAN", "program": "The DFT code and BoltzTraP2 26.3.1", "known_error": "In our tests on 28 metals, its plasma frequencies missed the measured ones by 13% in the median and were mostly too high, most of all in the magnets Fe and FeSn, at 1.7 and 2.6 times the measured."}, "notes": ["BoltzTraP2 interpolated the bands from 290 irreducible k-points. The sums over the Fermi surface are at 300 K, without spin–orbit coupling. The plasma frequency is Drude's, unscreened. All electrons are taken to have one mean free path λ, which isn't calculated. Correlations that make electrons heavier are left out.", "These are the figures of the magnetic order that is given, and can change much with that order."], "caution": "The crystal's structure or ground state is in some doubt; see the notes after the results.", "values": {"plasma_frequency_eV": 3.76, "rms_fermi_velocity_1e5_m_per_s": 4.58, "resistivity_times_mean_free_path_1e-16_ohm_m2": 18.0, "lowest_plasma_frequency_eV": 3.57, "highest_plasma_frequency_eV": 3.84, "resistivity_times_mean_free_path_along_best_axis_1e-16_ohm_m2": 16.9, "resistivity_times_mean_free_path_along_worst_axis_1e-16_ohm_m2": 20.5, "spin_polarisation_of_current_percent": -23}, "structure": {"cell": {"a": 3.748, "c": 18.531}, "sites": [["Sc", "3a", 0, 0, 0], ["Ti", "3b", 0, 0, 0.5], ["As", "6c", 0, 0, 0.2458]], "relaxed_in": "r²SCAN", "starting_structure": "a calculated one from the Alexandria database"}, "ground_state": {"method": "r²SCAN", "program": "dft", "energy_above_hull_meV_per_atom": 51, "magnetic_order": "ferromagnetic", "kind_of_order_is_decided_in_this_method": false}, "notes_on_the_results": {"notes": ["The plasma frequency is 3.84 eV in the ab plane and 3.57 along c, with a root mean square of 3.76.", "The resistivity times λ is 16.9 × 10⁻¹⁶ Ω m² in the ab plane and 20.5 along c, with a harmonic mean of 18.0.", "The mean plasma frequency is 2.33 eV for the majority spin and 2.95 eV for the minority spin, which add in squares. In these sums the two spins have 0.33 and 0.15 states per eV and atom, with root-mean-square velocities of 3.43 and 6.41 × 10⁵ m/s. With one relaxation time, the current's spin polarisation is 23%, in favour of the minority spin.", "The remaining notes are on the crystal's structure and ground state.", "The magnetic order is undecided, since the lowest states are too close to rank with confidence. DFT often gives a metal weak moments that the real one lacks, so this one's may not be real."]}, "run_times": {"this_property": ["r²SCAN single point with band energies, 3 runs (4 atoms, 3,136 k-points, spin-polarised): from 14 s (bands at 132 k-points) to 15 s (bands at 320 k-points) on 16 vCPUs (AMD EPYC), summing to 43 s.", "BoltzTraP2, band interpolation and Boltzmann transport, 2 runs (4 atoms, 14 bands): 8 s (132 irreducible k-points) and 9 s (290 irreducible k-points) on 4 vCPUs (AMD EPYC).", "Together these used 13 vCPU-minutes."]}}